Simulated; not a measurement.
{"formula": "La2NTeF", "space_group": "I-4m2", "property": "dielectric response", "method": {"name": "r²SCAN perturbation theory, at 0 K", "program": "dft", "known_error": "In our tests against measurements, in r²SCAN, electronic permittivities of main-group and closed-shell compounds were typically 4% too high (65 crystals), and static ones from 20 to 40 were 16% off (20, mostly measured at room temperature)."}, "notes": ["The indices and the reflectance, at normal incidence, hold well below the gap and above the vibrations, and the polarisability is by Clausius and Mossotti's relation. A single permittivity is a mean over directions, and the single index and the reflectance follow from the mean electronic permittivity. The principal indices are listed lowest first, and the birefringence is their spread.", "Tensors have x along a and y in the plane of a and b, and a Born tensor is that of the atom at its site's listed position, with a row for each direction of the field.", "The listed frequencies are harmonic, at Γ and transverse, with each degenerate set given once. Stability away from Γ wasn't calculated.", "The static permittivity is for a cell that keeps its shape, so it leaves out any part from a piezoelectric strain.", "The values leave out spin–orbit coupling.", "The remaining notes are on the crystal's structure and ground state.", "The gap in r²SCAN is typically 20 to 30% too narrow, by our tests.", "With spin–orbit coupling a gap in r²SCAN is usually too narrow, so it needn't be nearer the real one than the gap without."], "caution": "Some of these results are doubtful; see the notes after them.", "structure": {"cell": {"a": 4.139, "c": 13.339}, "sites": [["La", "4e", 0, 0, 0.3449], ["N", "2c", 0, 0.5, 0.25], ["Te", "2a", 0, 0, 0], ["F", "2d", 0, 0.5, 0.75]], "relaxed_in": "r²SCAN", "starting_structure": "a calculated one from the Alexandria database"}, "values": {"static_permittivity": 33.4, "electronic_permittivity": 6.96, "ionic_permittivity": 26.5, "refractive_index": 2.64, "principal_refractive_indices": [2.548, 2.682, 2.682], "birefringence": 0.134, "reflectance_below_the_gap": 0.203, "electronic_polarisability_Å3_per_formula_unit": 18.1, "static_permittivity_tensor": [[41.6, 0, 0], [0, 41.6, 0], [0, 0, 17.2]], "electronic_permittivity_tensor": [[7.2, 0, 0], [0, 7.2, 0], [0, 0, 6.49]], "born_charges_e": [{"site": "La", "mean": 4.26, "tensor": [[3.2, 0, 0], [0, 5.66, 0], [0, 0, 3.91]]}, {"site": "N", "mean": -4.09, "tensor": [[-4.13, 0, 0], [0, -4.13, 0], [0, 0, -4.0]]}, {"site": "Te", "mean": -2.61, "tensor": [[-2.82, 0, 0], [0, -2.82, 0], [0, 0, -2.18]]}, {"site": "F", "mean": -1.82, "tensor": [[-1.91, 0, 0], [0, -1.91, 0], [0, 0, -1.64]]}], "infrared_active_frequencies_cm-1": [66, 92, 92, 260, 284, 397, 423], "permittivity_that_each_adds": [16.6, 2.41, 1.32, 0.04, 4.79, 0.25, 1.11], "other_optical_frequencies_cm-1": [187], "highest_polar_longitudinal_frequency_cm-1": 524}, "ground_state": {"method": "r²SCAN", "program": "dft", "energy_above_hull_meV_per_atom": 79, "magnetic_order": "none"}, "notes_on_the_results": {"notes": ["The k-mesh may be coarse for the vibrations. It wasn't refined further, since a small error in their forces would change the static permittivity by under 4%.", "Of the 26.5 that the ions add to the mean permittivity, 16.6 comes from the vibration at 66 cm⁻¹ (kinetic energy 54% Te and 46% La), 4.79 from that at 284 cm⁻¹ (51% N, 35% F and 14% La) and 2.41 from that at 92 cm⁻¹ (70% Te and 30% La). The polar vibrations' mean frequency, weighted by what each adds and taken over inverse squares, is 79 cm⁻¹.", "The lowest optical vibration's kinetic energy is 54% Te and 46% La, and the highest one's 89% N.", "The remaining notes are on the crystal's structure and ground state.", "The crystal lies 79 meV per atom above another structure of this formula, one from our own calculations in space group Cmme."]}, "run_times": {"this_property": ["r²SCAN DFPT Γ-point phonons, permittivity and Born charges with their ground state (5 atoms, 147 k-points, further k-points of its own for the field's response): 2.8 min on 4 vCPUs (Intel Xeon)."]}}